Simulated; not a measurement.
{"formula": "CuAlBr4", "space_group": "P-42c", "property": "Pockels effect", "method": {"name": "r²SCAN perturbation theory for χ⁽²⁾, the Raman tensors and the Born charges, and r²SCAN+rVV10 finite displacements for the vibrations at Γ, in a clamped cell at 0 K and at low optical frequency", "program": "The DFT code, with our own scripts for combining those by Veithen, Gonze and Ghosez's formula", "known_error": "In our tests on ten bulk crystals with gaps over 1.5 eV in r²SCAN, a main entry was typically 16% from the measured one and 0.6 to 1.3 times it, but three or four times off against films of AlN and GaN, and other entries were rougher."}, "notes": ["r is in Voigt's notation, with x, y and z along a, b and c. Symmetry gives the entries that aren't listed, and all change sign in the inverted crystal.", "Each largest value is over all polarisations of the light and directions of the field. The field's sense, which isn't given, is the one that makes r positive, and its parts' signs follow that.", "A field E changes the refractive index n by −n³rE/2.", "Copper's filled 3d levels lie too high in r²SCAN, which often makes the gap far too narrow, so the electrons' response may be several times too large.", "The remaining notes are on the crystal's structure and ground state.", "r²SCAN+rVV10 puts Cu's and Ag's filled d levels too high, so such a compound's gap is typically 1 to 2 eV too narrow, and can close."], "values": {"largest_r_pm_per_V": 1.7, "largest_n3r_pm_per_V": 11.1, "largest_n3r_over_the_permittivity_along_the_field_pm_per_V": 2.31, "of_the_largest_r": {"light_polarised": "at θ = 56° from z and φ = 45° from x", "field": "at θ = 52° from z and φ = 45° from x", "electrons_part_pm_per_V": -0.11, "ions_part_pm_per_V": 1.81, "clamped_permittivity_along_the_field": 4.97, "vibrations_that_give_most": [{"frequency_cm-1": 52, "part_pm_per_V": 0.63, "kinetic_energy": "60% on Br and 40% on Cu"}, {"frequency_cm-1": 50, "part_pm_per_V": 0.43, "kinetic_energy": "87% on Br and 13% on Cu"}, {"frequency_cm-1": 169, "part_pm_per_V": 0.35, "kinetic_energy": "63% on Br and 36% on Cu"}]}, "of_the_largest_n3r_over_the_permittivity": {"light_polarised": "at θ = 49° from z and φ = 45° from x", "field": "at θ = 68° from z and φ = 45° from x", "refractive_index": 1.876, "r_pm_per_V": 1.65, "electrons_part_pm_per_V": -0.11, "ions_part_pm_per_V": 1.76, "clamped_permittivity_along_the_field": 4.72, "vibrations_that_give_most": [{"frequency_cm-1": 50, "part_pm_per_V": 0.53, "kinetic_energy": "87% on Br and 13% on Cu"}, {"frequency_cm-1": 169, "part_pm_per_V": 0.44, "kinetic_energy": "63% on Br and 36% on Cu"}]}, "r_pm_per_V": {"r63": -1.51, "r41": -1.45}, "electrons_parts_pm_per_V": {"r63": 0.1, "r41": 0.1}, "ions_parts_pm_per_V": {"r63": -1.61, "r41": -1.54}, "refractive_indices_for_light_polarised": {"across c": 1.857, "along c": 1.903}}, "structure": {"cell": {"a": 5.617, "c": 10.573}, "sites": [["Cu", "2e", 0, 0, 0], ["Al", "2b", 0.5, 0, 0.25], ["Br", "8n", 0.2479, 0.265, 0.6267]], "relaxed_in": "r²SCAN+rVV10", "starting_structure": "a measured one from the Crystallography Open Database"}, "ground_state": {"method": "r²SCAN+rVV10", "program": "dft", "energy_above_hull_meV_per_atom": 0, "magnetic_order": "none"}, "notes_on_the_results": {"notes": ["The electrons' response keeps r²SCAN's own gap, which is about 2.8 eV on its k-mesh, though a mesh can miss the band edges. The cell is clamped, as above its acoustic resonances, so the part that a piezoelectric strain adds is left out.", "The product n³r is largest for about the same light and field as r."]}, "run_times": {"this_property": ["r²SCAN DFPT Raman tensors and χ⁽²⁾ with their ground state (12 atoms, 48 k-points, further k-points of its own for the field's response): 95 s on 16 vCPUs (Intel Xeon).", "r²SCAN+rVV10 finite-difference Γ-point phonons with their ground state (12 atoms, 75 k-points): 59 s on 16 vCPUs (AMD EPYC).", "r²SCAN DFPT permittivity and Born charges with their ground state (12 atoms, 75 k-points, further k-points of its own for the field's response): 14 s on 16 vCPUs (AMD EPYC).", "Together these used 45 vCPU-minutes."]}}